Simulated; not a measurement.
{"formula": "K3Ca2TcO6", "space_group": "C2/m", "property": "orbital make-up of the electronic states", "method": {"name": "r²SCAN, with Löwdin's projections of the states", "program": "our DFT code", "known_error": "In our tests on 61 crystals, our DFT code and VASP agreed within 0.05 eV on a centre and 1 point on a share nine times in ten, but another choice of orbitals often changes a share by 10 to 60% of itself, and typically moves a centre by 0.1 eV, or by 0.3 for an early metal's d and 0.7 for a metal's p."}, "notes": ["Our DFT code projects the states on free atoms' orbitals, made orthogonal by Löwdin's method, and our own script averages over energy, so counts and shares are approximate.", "A shell's centre is the mean energy of the middle 80% of its filled states, over all its element's atoms, and its marks are the means around their 10% and 90% points. Its count includes its share of the bonds, so a formally empty shell has one too.", "What a shell has below the lowest energy that is counted, as in the 2s bands of N, O and F, is left out, so its count can be short.", "Energies are from the valence-band top, and states are counted down to −12 eV, or −17 for K 3p. A shell may have gaps between its marks, so its centre is a mean and needn't be a level. Weight in a distant band can pull a mark far out, and the centre too.", "The shares of the highest filled and the lowest empty state are means over any states that are degenerate with them. Those within 0.3 eV can differ, since a flatter band nearby can outweigh that state.", "The rest of the states lies in shells that aren't named, such as most elements' outer s, or in no orbital, as between the atoms. Most metals' empty p shells aren't projected on, so their neighbours' counts and shares take in part of that weight.", "The empty d shell of Ca is projected on for the shares, and not for the counts.", "The d shell of Ca is wide enough to take in part of the neighbours' states, so its weight in the filled states can be too high.", "The remaining notes are on the crystal's structure and ground state.", "r²SCAN can choose the wrong magnetic order, or give one to a crystal that really has none."], "caution": "The crystal's structure or ground state is in some doubt; see the notes after the results.", "structure": {"cell": {"a": 5.82, "b": 9.963, "c": 6.378, "beta": 108}, "sites": [["K", "2a", 0, 0, 0], ["K", "4g", 0, 0.3322, 0], ["Ca", "4h", 0, 0.1647, 0.5], ["Tc", "2d", 0, 0.5, 0.5], ["O", "4i", 0.2668, 0, 0.6889], ["O", "8j", 0.2034, 0.3575, 0.6821]], "relaxed_in": "r²SCAN", "starting_structure": "a calculated one from the Alexandria database"}, "values": {"filled_shells": {"K 3p": {"electrons_per_atom": 5.9, "centre_eV": -13.97, "lower_mark_eV": -14.5, "upper_mark_eV": -13.7}, "Tc 4d": {"electrons_per_atom": 4.6, "centre_eV": -4.1, "lower_mark_eV": -5.5, "upper_mark_eV": -0.1}, "O 2p": {"electrons_per_atom": 5.2, "centre_eV": -3.02, "lower_mark_eV": -5.0, "upper_mark_eV": -1.8}}, "shares_within_0.3_eV_of_the_valence_band_top_percent": {"Tc 4d": 52, "O 2p": 42, "Ca 3d": 2, "the rest": 4}, "shares_within_0.3_eV_of_the_conduction_band_bottom_percent": {"Tc 4d": 57, "O 2p": 37, "Ca 3d": 2, "the rest": 4}, "shares_of_the_highest_filled_state_percent": {"Tc 4d": 51, "O 2p": 44, "Ca 3d": 1, "the rest": 3}, "shares_of_the_lowest_empty_state_percent": {"Tc 4d": 56, "O 2p": 37, "Ca 3d": 2, "the rest": 5}}, "ground_state": {"method": "r²SCAN", "program": "our DFT code", "energy_above_hull_meV_per_atom": 11, "magnetic_order": "antiferromagnetic", "kind_of_order_is_decided_in_this_method": false}, "notes_on_the_results": {"notes": ["The highest energy at which K 3p holds most of the states is −13.62 eV, and the next band begins 7.90 eV above that.", "The remaining notes are on the crystal's structure and ground state.", "The magnetic order is undecided, since the lowest states are too close to rank with confidence.", "The gap depends on the order: in r²SCAN and on the same k-points, another state, with a net moment of 2.0 μB per formula unit, has a gap that is 0.16 eV narrower.", "Without a U, the gap in r²SCAN of a compound with moments on an open d shell can be several times too narrow."]}, "run_times": {"this_property": ["Our DFT code, r²SCAN single point with density of states, 2 runs (24 atoms, 108 k-points, 605-point k-mesh for the density of states, spin-polarised): 96 s to 2.2 min each on 16 vCPUs (Intel Xeon).", "Of these, the runs added for the analysis of the shells (methods run: r²SCAN) used 26 vCPU-minutes.", "Of these, the runs added for the analysis of the band edges (methods run: r²SCAN) used 36 vCPU-minutes.", "A calculation may also rest on runs that weren't added for it."]}}